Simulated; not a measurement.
{"formula": "NiPt(NH3)4(C2O4)2·4H2O", "space_group": "I222", "property": "refractive index and optical absorption", "method": {"name": "r²SCAN+U+rVV10 by independent particles, moved to HSE06's gap, without excitons, local fields, phonons or spin–orbit coupling", "program": "dft", "known_error": "We have no test on magnets, and in our tests on 54 other crystals with direct gaps over 1.2 eV, it missed the refractive index measured below the gap by 3% on average."}, "notes": ["In a magnet one shift for all transitions is crude, and those within an ion's own shell, which colour many such crystals, are missing. If p, d or f levels of Pt form a band edge, spin–orbit coupling mixes them, which can brighten a weak or forbidden transition, though not one that parity forbids, and can shrink the spread between polarisations.", "Spin–orbit coupling, which is left out, narrows the band gap by an estimated 0.31 eV, and may move the onsets by as much.", "The onsets share the error of HSE06's gap. In our tests on 44 magnetic insulators of 3d metals, HSE06 missed the measured gap, mostly an edge of absorption, by 0.7 eV on average, and was usually too wide.", "Coordinates of k are in the reciprocal axes of the conventional cell.", "The remaining notes are on the crystal's structure and ground state.", "In our tests on oxides of divalent Mn or Ni, the gap in r²SCAN with a U was mostly too narrow, by up to 1.8 eV.", "With spin–orbit coupling a gap in r²SCAN+U+rVV10 is usually too narrow, so it needn't be nearer the real one than the gap without.", "r²SCAN+U+rVV10 can choose the wrong magnetic order, or give one to a crystal that really has none."], "caution": "The crystal's structure or ground state is in some doubt; see the notes after the results.", "structure": {"cell": {"a": 7.075, "b": 7.098, "c": 14.968}, "sites": [["N", "8k", 0.2081, 0.0018, 0.5954], ["H", "8k", 0.0038, 0.3898, 0.6881], ["H", "8k", 0.14, 0.4988, 0.4456], ["H", "8k", 0.1502, 0.0127, 0.6578], ["H", "8k", 0.2019, 0.3861, 0.0887], ["H", "8k", 0.2099, 0.3829, 0.9055], ["Ni", "2a", 0, 0, 0], ["Pt", "2c", 0, 0, 0.5], ["C", "8k", 0.0041, 0.1098, 0.8206], ["O", "4e", 0.283, 0, 0], ["O", "4j", 0, 0.5, 0.3516], ["O", "8k", 0.0025, 0.1896, 0.8965], ["O", "8k", 0.0121, 0.1883, 0.7468]], "relaxed_in": "r²SCAN+U+rVV10 (U = 2.4 eV on Ni)", "starting_structure": "a calculated one from the Open Quantum Materials Database"}, "values": {"refractive_index_at_long_wavelengths": 1.6, "electronic_permittivity": 2.56, "refractive_index_at_589_nm": 1.62, "refractive_index_at_589_nm_by_polarisation": {"along a": 1.54, "along b": 1.59, "along c": 1.72}, "birefringence_at_long_wavelengths": 0.176, "birefringence_at_589_nm": 0.189, "abbe_number": 48, "onset_of_direct_absorption_at_1_per_μm_eV": 4.92, "onset_above_band_gap_eV": 0.3, "onset_of_direct_absorption_at_10_per_μm_eV": 5.79, "direct_absorption_at_589_nm_per_μm": 0, "efficiency_of_an_ideal_solar_cell_0.5_μm_thick_by_direct_absorption_percent": 0.0}, "ground_state": {"method": "r²SCAN+U+rVV10", "program": "dft", "energy_above_hull_meV_per_atom": 47, "magnetic_order": "ferromagnetic", "kind_of_order_is_decided_in_this_method": false}, "notes_on_the_results": {"notes": ["Every transition is moved up by 1.20 eV, which makes the least direct gap 4.67 eV, as in HSE06. The band gap in HSE06 is 4.62 eV, and without a phonon or the flip of a spin nothing is absorbed between the two.", "The transition across r²SCAN+U+rVV10's least direct gap, at the zone-boundary point k = (0.5, 0.5, 0), is forbidden or nearly so: its Kane energy 2|p|²/m is under 0.01 eV. The first transition at that point whose mean Kane energy is 1 eV or more lies 1.72 eV higher.", "Some polarisation reaches 1 per μm at 4.83 eV, and at 5.11 eV all of them do, a spread of 0.28 eV. By axis, it is first reached at 4.83 eV along a, 4.91 eV along b and 5.00 eV along c. In between, the strongest absorption falls back to 1.1 per μm, at 5.00 eV.", "Up to 12 eV, the mean ε₂, smoothed by 0.1 eV, has 6 peaks, of which the lowest in energy and the most prominent are 0.61 at 5.8 eV, 2.5 at 6.9 eV, 4.0 at 9.4 eV and 2.4 at 10.2 eV.", "The remaining notes are on the crystal's structure and ground state.", "The magnetic order is undecided, since the lowest states are too close to rank with confidence. The spins lie 7.1 Å or more apart and hardly couple, so they would be paramagnetic at all but the lowest temperatures."]}, "run_times": {"this_property": ["HSE06 single point with band energies (42 atoms, 16 k-points, bands at 4 k-points, spin-polarised): 99 s on 16 vCPUs (Intel Xeon).", "r²SCAN+U+rVV10 single point with independent-particle optics (42 atoms, 128 k-points, 189 bands, k·p interpolation between the k-points, spin-polarised): 2.5 min on 16 vCPUs (Intel Xeon).", "r²SCAN+U+rVV10 single point with independent-particle optics (42 atoms, 128 k-points, 1 k-point for the optics, 68 empty bands, spin-polarised): 2.6 min on 16 vCPUs (Intel Xeon).", "Together these used 1.8 vCPU-hours."]}}